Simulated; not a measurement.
{"title": "AsH₃(g) + Cl* → AsH₂* + HCl(g), at a surface Ga atom on GaP(001)-2×4 with mixed dimers", "sort": "exchange with a surface group", "process": "epitaxy on GaP from the vapour, or its doping, pretreatment or contamination", "equation": "AsH₃(g) + Cl* → AsH₂* + HCl(g)", "surface": "GaP(001)-2×4 with mixed dimers: one Ga–P dimer on a whole layer of paired Ga atoms. It is clean but for the reacting site. The site is the two atoms of one dimer (Ga and P), of which the first bears Cl and the second H. The step takes place at the first of those two atoms. In the equation, * marks a group on the surface.", "molecules": ["arsine"], "series": [{"series": "exchange with a surface group, as the reaction changes (crystal: GaP; face: (001)-2×4 with mixed dimers; cover of the other sites: none; other atom's group: H; at a surface Ga atom)", "what_changes": "the reaction", "here": "AsH₃(g) + Cl* → AsH₂* + HCl(g)"}, {"series": "exchange with a surface group, as the crystal changes (reaction: AsH₃(g) + Cl* → AsH₂* + HCl(g); face: (001)-2×4 with mixed dimers; cover of the other sites: none; other atom's group: H)", "what_changes": "the crystal", "here": "GaP, at a surface Ga atom"}, {"series": "exchange with a surface group, as the face changes (reaction: AsH₃(g) + Cl* → AsH₂* + HCl(g); crystal: GaP; cover of the other sites: none; other atom's group: H; at a surface Ga atom)", "what_changes": "the face", "here": "(001)-2×4 with mixed dimers"}], "method": {"slab": "The slab has 7 atomic layers, and was built at the bulk's r²SCAN+rVV10 lattice constants. Its lowest two layers are held, as is the underside's ending of H on three dangling bonds in four. The top's reconstruction and cover were chosen, and weren't tested against others. For this record DFT relaxed all but the 56 held atoms of the slab's 126 (Ga₅₀P₅₀H₂₅Cl), in a periodic cell of 15.38 by 15.38 Å at 90° (2.36 nm²) that is 25 Å high. Any DFT that went into making the slab beforehand, as for its lattice constants, was done in our DFT code, another plane-wave PAW code.", "dft": "Plane-wave PAW DFT in VASP 6.6.1, with a cutoff of 500 eV, the single k-point (0.25, 0.25), Gaussian smearing of 0.02 eV and a dipole correction. Each gas is one molecule in a box, at the same cutoff. The PAW datasets are VASP's As_d, Cl_h, Ga_d, H_GW and P_h, whose projectors are applied in real space on slabs. Structures were converged on r²SCAN+rVV10's own forces, to 0.03 eV/Å unless a doubt says otherwise, by our optimiser, in which a learned potential only chooses the next point. Each energy is then a single point from a fresh start, with its total moment held at a whole number. Where a closed shell on a slab had orbitals that polarise easily, or a narrow gap, a start with opposed moments was tried too, and a triplet if that won, if the gap was narrow or, in r²SCAN+rVV10, if one atom had filled and empty levels close together. A molecule with a small gap was tried at other total moments. Other methods began from r²SCAN+rVV10's moments, and on a slab kept an open shell's total. The lowest state is given, and that search can miss a lower one. The values in HSE06-D3(BJ), rev-vdW-DF2 and RPBE are such single points on r²SCAN+rVV10's structures, and not those methods' own minima or saddles. RPBE has no dispersion term, so can put a state that dispersion binds, as it does a large adsorbed molecule, far too high. Short launches in RPBE start each run, seed its spins, and print the charges of r²SCAN+rVV10's orbitals, which they then hold still. Their energies and forces, of which VASP can warn, aren't used.", "search": "Paths were searched with the potential PET-MAD (PET-MAD-S 1.6, learned from r²SCAN without spin), with D3(BJ) added. From 1 choice of reacting atoms it relaxed 112 poses with the bonds half made, tried to climb from 16 of them to saddles, and drove the bonds from 10 other starts, and found 18 paths, repeats included. 5 of the lowest paths were then tried in DFT. The record gives one that runs downhill from the gas if there is one, and otherwise the lowest, preferring those without side reactions. Each saddle has a negative curvature in DFT, and was followed down on both sides. A lower path, or another reaction altogether, may exist. Any barrier between the gas and the path's start wasn't searched for in DFT.", "zero_point_terms": "They are harmonic, from the vibrations of 10 atoms at and around the reacting bonds, with all the others held. Each is for r²SCAN+rVV10's own states, and needn't suit a method whose value is between others. DFT's are from central differences of 0.03 Å, which soften the turning of an X–H, so that a free H₂'s or HF's reads up to about 200i cm⁻¹. "}, "known_errors": ["This sort of step hasn't been checked against measurements. Where 17 of our saddles' energies from the gas were set against experiments, mostly for small molecules on silicon and metals, r²SCAN+rVV10 was off by 0.38 eV on average (70% of their mean size), and too low in 16. On the same structures the error was 0.30 eV (55%) in rev-vdW-DF2, 0.28 eV (51%) in RPBE. These checks, and any counts of repeated searches, are from calculations in our DFT code, another code. On our DFT code's structures for 81 cases, VASP's barriers and energies differed from that code's by a mean 0.016 eV in r²SCAN+rVV10 (1.4% of their mean size), by 0.009 eV or less in HSE06-D3(BJ) and RPBE (under 1%), and by 0.031 eV in rev-vdW-DF2 (3%). In the 38 quickest of 64 cases that were repeated whole, r²SCAN+rVV10's values differed by a median 0.013 eV (1%). But three of those searches ended with another path or site, and had values up to fourfold, or 1.5 eV, apart.", "In 94 random steps of this kind, a second search with two to four times the tries found a path more than 0.1 eV lower, or one with no barrier, in 6, where barriers averaged 1.0 eV. Six slower ones hadn't ended, and neither search can find a mechanism that wasn't among its routes.", "In our DFT code, a finer k-mesh moved barriers and reaction energies by under 0.01 eV on average (under 1%), and by 0.17 eV at most.", "Energies are electronic ones, extrapolated to no smearing, with no zero-point, thermal or entropy terms and no spin–orbit coupling. They hold for this slab and coverage, and the slab's size wasn't varied for this case."], "doubts": ["Some of these results are doubtful; see the notes after them."], "reacting_bonds": {"site_and_mechanism": "the molecule's H atom bonds to the surface group's Cl atom, and the rest of the molecule stays on the surface", "bonds_to_form": ["H128–Cl126"], "bonds_to_break": ["As127–H128"], "pairs_that_the_search_drew_together": ["As127–Ga2"], "bonds_free_to_break_or_stay": ["Ga2–Cl126"]}, "outcome": "Two saddles were found on the path. The path's largest rise is from intermediate 1 to the products apart.", "values": [{"quantity": "barrier", "definition": "The energy of saddle 2 less that of intermediate 1. It's the path's largest rise from a minimum to a later saddle. In RPBE, another of the path's saddles or minima gives a larger value, which is the one given.", "eV": {"r²SCAN+rVV10": 1.21, "HSE06-D3(BJ)": 1.27, "rev-vdW-DF2": 1.06, "RPBE": 1.0}, "agreement": "The slab's 3 methods with dispersion span 0.21 eV, or 17% of r²SCAN+rVV10's value.", "zero_point_term_to_add_eV": {"r²SCAN+rVV10": -0.06}}, {"quantity": "saddle's energy from the gas", "definition": "The energy of saddle 1 less that of the reactants apart. It's negative where the saddle lies below the gas's level.", "eV": {"r²SCAN+rVV10": 0.35, "HSE06-D3(BJ)": 0.26, "rev-vdW-DF2": 0.43, "RPBE": 0.9}, "agreement": "The slab's 3 methods with dispersion agree on the sign, and span 0.17 eV, or 49% of r²SCAN+rVV10's value. RPBE, without dispersion, has the same sign as r²SCAN+rVV10.", "zero_point_term_to_add_eV": {"r²SCAN+rVV10": -0.02}}, {"quantity": "reverse barrier, out of an earlier well", "definition": "The energy of saddle 1 less that of intermediate 1. It's the largest such rise on the way back from the path's end. Intermediate 1 comes before the step's own change is complete, and from the path's end back to it the largest rise is only 0.06 eV in r²SCAN+rVV10.", "eV": {"r²SCAN+rVV10": 1.29, "HSE06-D3(BJ)": 1.36, "rev-vdW-DF2": 1.16, "RPBE": 1.12}, "agreement": "The slab's 3 methods with dispersion span 0.20 eV, or 16% of r²SCAN+rVV10's value.", "zero_point_term_to_add_eV": {"r²SCAN+rVV10": -0.08}}, {"quantity": "largest rise", "definition": "Each method's own largest rise from one state to a later one, between the reactants and the products, among the states that it calculated. In r²SCAN+rVV10 it's from intermediate 1 to the products apart.", "eV": {"r²SCAN+rVV10": 1.49, "HSE06-D3(BJ)": 1.57, "rev-vdW-DF2": 1.26, "RPBE": 1.0}, "agreement": "The slab's 3 methods with dispersion span 0.31 eV, or 21% of r²SCAN+rVV10's value.", "zero_point_term_to_add_eV": {"r²SCAN+rVV10": -0.07}}, {"quantity": "adsorption energy", "definition": "The energy of intermediate 1 less that of the reactants apart. It's negative where the gas binds. The value includes a change of the surface's own, in which Ga2–Cl126 parted. But that state lies past the path's highest saddle, so it isn't the one in which the gas first binds. Only places near the reacting sites were searched.", "eV": {"r²SCAN+rVV10": -0.94, "HSE06-D3(BJ)": -1.1, "rev-vdW-DF2": -0.73, "RPBE": -0.21}, "agreement": "The slab's 3 methods with dispersion agree on the sign, and span 0.37 eV, or 39% of r²SCAN+rVV10's value. RPBE, without dispersion, has the same sign as r²SCAN+rVV10.", "zero_point_term_to_add_eV": {"r²SCAN+rVV10": 0.05}}, {"quantity": "reaction energy", "definition": "The energy of the products apart less that of the reactants apart. It's negative where the step releases energy. The surface after was relaxed from this path's end, and may not be in its lowest form.", "eV": {"r²SCAN+rVV10": 0.56, "HSE06-D3(BJ)": 0.47, "rev-vdW-DF2": 0.53, "RPBE": 0.54}, "agreement": "The slab's 3 methods with dispersion agree on the sign, and span 0.09 eV, or 16% of r²SCAN+rVV10's value. RPBE, without dispersion, has the same sign as r²SCAN+rVV10.", "zero_point_term_to_add_eV": {"r²SCAN+rVV10": -0.02}}, {"quantity": "reaction energy before anything leaves", "definition": "The energy of the path's end less that of the reactants apart.", "eV": {"r²SCAN+rVV10": 0.22, "HSE06-D3(BJ)": 0.09, "rev-vdW-DF2": 0.23, "RPBE": 0.51}, "agreement": "The slab's 3 methods with dispersion agree on the sign, and span 0.14 eV, or 64% of r²SCAN+rVV10's value. RPBE, without dispersion, has the same sign as r²SCAN+rVV10.", "zero_point_term_to_add_eV": {"r²SCAN+rVV10": 0.02}}, {"quantity": "desorption energy of what leaves", "definition": "The energy of the products apart less that of the path's end. It includes the surface's relaxation afterwards, and no barrier to it was searched for.", "eV": {"r²SCAN+rVV10": 0.34, "HSE06-D3(BJ)": 0.38, "rev-vdW-DF2": 0.3, "RPBE": 0.03}, "agreement": "The slab's 3 methods with dispersion agree on the sign, and span 0.08 eV, or 24% of r²SCAN+rVV10's value.", "zero_point_term_to_add_eV": {"r²SCAN+rVV10": -0.03}}], "rate_constants": {"about": "log₁₀ of rates in s⁻¹ over one saddle at one site, by harmonic transition-state theory. Each takes its method's energies, and r²SCAN+rVV10's quantum vibrations of the atoms that the zero-point terms cover, with those under 50 cm⁻¹ raised to that. The spread is that of the methods with dispersion. It isn't the whole error, since tunnelling, other paths, anharmonic motion and the other atoms' entropy are left out. None is given where a barrier is too low for the theory, or from a molecule that the method binds by under 3kT. They haven't been checked against measurements, and aren't rates of growth or etching.", "tables": [{"of": "From the gas over saddle 1. It's for a free site and an ideal gas at 1 Torr, and holds while adsorbed molecules mostly desorb again. None is given where they would mostly fill the site. The products lie above this saddle, so the whole step can be far slower.", "rates": [{"celsius": 400, "log10_per_second": {"r²SCAN+rVV10": -0.7, "HSE06-D3(BJ)": -0.1, "rev-vdW-DF2": -1.3, "RPBE": -4.9}, "spread_in_decades": 1.2}, {"celsius": 550, "log10_per_second": {"r²SCAN+rVV10": -0.2, "HSE06-D3(BJ)": 0.4, "rev-vdW-DF2": -0.6, "RPBE": -3.6}, "spread_in_decades": 1.0}, {"celsius": 700, "log10_per_second": {"r²SCAN+rVV10": 0.3, "HSE06-D3(BJ)": 0.7, "rev-vdW-DF2": -0.1, "RPBE": -2.6}, "spread_in_decades": 0.8}]}, {"of": "From intermediate 1 over saddle 2. The molecule can desorb instead, so this doesn't rank gases by how readily they react. In RPBE another saddle or minimum gives a larger rise, so there the step is probably slower. The products lie above this saddle, so the whole step can be far slower.", "rates": [{"celsius": 400, "log10_per_second": {"r²SCAN+rVV10": 3.4, "HSE06-D3(BJ)": 2.9, "rev-vdW-DF2": 4.5, "RPBE": null}, "spread_in_decades": 1.6}, {"celsius": 550, "log10_per_second": {"r²SCAN+rVV10": 4.9, "HSE06-D3(BJ)": 4.6, "rev-vdW-DF2": 5.9, "RPBE": null}, "spread_in_decades": 1.3}, {"celsius": 700, "log10_per_second": {"r²SCAN+rVV10": 6.0, "HSE06-D3(BJ)": 5.7, "rev-vdW-DF2": 6.8, "RPBE": null}, "spread_in_decades": 1.1}]}, {"of": "Backwards from intermediate 1 over saddle 1.", "rates": [{"celsius": 400, "log10_per_second": {"r²SCAN+rVV10": 3.1, "HSE06-D3(BJ)": 2.6, "rev-vdW-DF2": 4.0, "RPBE": 4.4}, "spread_in_decades": 1.4}, {"celsius": 550, "log10_per_second": {"r²SCAN+rVV10": 4.8, "HSE06-D3(BJ)": 4.3, "rev-vdW-DF2": 5.5, "RPBE": 5.8}, "spread_in_decades": 1.2}, {"celsius": 700, "log10_per_second": {"r²SCAN+rVV10": 5.9, "HSE06-D3(BJ)": 5.6, "rev-vdW-DF2": 6.6, "RPBE": 6.8}, "spread_in_decades": 1.0}]}]}, "notes": ["Where two minima follow each other on the path, the saddle between them wasn't located. They can differ in conformation or in bonding.", "HSE06-D3(BJ)'s exact exchange is on VASP's coarser grid (PRECFOCK = Fast). "], "states": {"about": "All of these are r²SCAN+rVV10's, unless a key names another method. An atom's number is its place in the cell, and a bonded neighbour is any atom within about 1.3 times the sum of the covalent radii, which at a saddle can be a mere contact. Energies count from the surface before the step, with any arriving gas far away. An imaginary wavenumber is from DFT's curvature along a direction that the optimiser's model gave, so its size is roughly a lower limit. Stiff vibrations are the harmonic ones above 1300 cm⁻¹, of the atoms around the reacting bonds alone. A slab's gap and edges are those of the whole thin slab at its k-points, surface states and underside included, so they aren't the material's own. Those points omit Γ, so they can overstate even the slab's gap, and serve only to compare states. Where a molecule has no bound empty level, its LUMO is a state of its box. The dipole is the whole cell's, and is positive where its positive end is on top. Bader's charges are from VASP's smooth valence density, in basins that critic2 found, and in tests lay up to 0.23 e from those of our DFT code (about 6% of Si's, and 10% of H's). ", "in_order": [{"state": "the surface before the step", "is": "a minimum", "lengths_Å": {"Ga2–Cl126": 2.19}, "stiff_vibrations_per_cm": [2404], "bonded_neighbours_Å": {"Ga2": "Cl126 2.19, Ga11 2.52, Ga10 2.52, P3 2.52", "Cl126": "Ga2 2.19"}, "bader_charges_e": {"Ga2": 0.7, "Cl126": -0.63}, "gap_eV": {"r²SCAN+rVV10": 1.47, "HSE06-D3(BJ)": 1.93}, "band_edges_from_the_vacuum_eV": {"r²SCAN+rVV10": {"highest_filled": -5.22, "lowest_empty": -3.76}, "HSE06-D3(BJ)": {"highest_filled": -5.4, "lowest_empty": -3.47}}, "dipole_e_Å": -0.71}, {"state": "the arriving gas", "is": "a molecule of AsH₃", "lengths_Å": {"As127–H128": 1.52}, "stiff_vibrations_per_cm": [2180, 2200, 2201], "bonded_neighbours_Å": {"As127": "H130 1.52, H129 1.52, H128 1.52", "H128": "As127 1.52"}, "bader_charges_e": {"As127": 0.73, "H128": -0.24}, "homo_lumo_gap_eV": {"r²SCAN+rVV10": 6.74, "HSE06-D3(BJ)": 6.83}}, {"state": "the path's start", "is": "a minimum", "energy_eV": -0.58, "lengths_Å": {"H128–Cl126": 6.03, "As127–H128": 1.51, "As127–Ga2": 6.13, "Ga2–Cl126": 2.2}, "stiff_vibrations_per_cm": [2195, 2233, 2246, 2403], "bonded_neighbours_Å": {"Ga2": "Cl126 2.20, Ga11 2.51, Ga10 2.53, P3 2.52", "Cl126": "Ga2 2.20", "As127": "H130 1.51, H128 1.51, H129 1.51, Ga12 2.63", "H128": "As127 1.51"}, "bader_charges_e": {"Ga2": 0.69, "Cl126": -0.64, "As127": 0.73, "H128": -0.2, "sum over the atoms from the gas": 0.13}, "gap_eV": {"r²SCAN+rVV10": 1.46, "HSE06-D3(BJ)": 1.92}, "dipole_e_Å": -0.37, "other_bonds_since_the_reactants": "Ga12–As127 formed"}, {"state": "saddle 1", "is": "a saddle", "energy_eV": 0.35, "lengths_Å": {"H128–Cl126": 1.43, "As127–H128": 2.07, "As127–Ga2": 4.63, "Ga2–Cl126": 2.67}, "angles_deg": {"As127–H128–Cl126": 173, "Ga2–Cl126–H128": 99}, "stiff_vibrations_per_cm": [2114, 2191, 2398], "bonded_neighbours_Å": {"Ga2": "Ga11 2.47, Ga10 2.56, P3 2.49, Cl126 2.67", "Cl126": "H128 1.43, Ga2 2.67", "As127": "H130 1.52, H129 1.52, Ga12 2.49", "H128": "Cl126 1.43"}, "bader_charges_e": {"Ga2": 0.47, "Cl126": -0.47, "As127": 0.2, "H128": 0.32}, "gap_eV": {"r²SCAN+rVV10": 1.42, "HSE06-D3(BJ)": 1.86}, "dipole_e_Å": -0.26, "other_bonds_since_the_reactants": "Ga12–As127 formed"}, {"state": "intermediate 1", "is": "a minimum", "energy_eV": -0.94, "lengths_Å": {"H128–Cl126": 3.14, "As127–H128": 1.5, "As127–Ga2": 6.23, "Ga2–Cl126": 6.59}, "stiff_vibrations_per_cm": [2213, 2251, 2276, 2383], "bonded_neighbours_Å": {"Ga2": "P3 2.47, Ga11 2.49, Ga10 2.51", "Cl126": "Ga16 2.24", "As127": "H128 1.50, H129 1.50, H130 1.51, Ga12 2.60", "H128": "As127 1.50"}, "bader_charges_e": {"Ga2": 0.37, "Cl126": -0.66, "As127": 0.74, "H128": -0.17}, "gap_eV": {"r²SCAN+rVV10": 1.45, "HSE06-D3(BJ)": 1.89}, "dipole_e_Å": -0.01, "other_bonds_since_the_reactants": "Ga12–As127 and Ga16–Cl126 formed"}, {"state": "intermediate 2", "is": "a minimum", "energy_eV": -0.72, "lengths_Å": {"H128–Cl126": 4.51, "As127–H128": 1.51, "As127–Ga2": 2.61, "Ga2–Cl126": 5.91}, "other_bonds_since_the_reactants": "Ga12–Cl126 formed"}, {"state": "saddle 2", "is": "a saddle", "energy_eV": 0.28, "lengths_Å": {"H128–Cl126": 1.41, "As127–H128": 2.14, "As127–Ga2": 2.46, "Ga2–Cl126": 4.98}, "angles_deg": {"As127–H128–Cl126": 175, "Ga2–Cl126–H128": 30}, "stiff_vibrations_per_cm": [1464, 2139, 2202, 2394], "bonded_neighbours_Å": {"Ga2": "As127 2.46, P3 2.48, Ga11 2.49, Ga10 2.52", "Cl126": "H128 1.41, Ga12 2.75", "As127": "H130 1.51, H129 1.52, Ga2 2.46", "H128": "Cl126 1.41"}, "bader_charges_e": {"Ga2": 0.41, "Cl126": -0.47, "As127": 0.2, "H128": 0.33}, "gap_eV": {"r²SCAN+rVV10": 1.43, "HSE06-D3(BJ)": 1.87}, "dipole_e_Å": -0.25, "other_bonds_since_the_reactants": "Ga12–Cl126 formed"}, {"state": "the path's end", "is": "a minimum", "energy_eV": 0.22, "lengths_Å": {"H128–Cl126": 1.32, "As127–H128": 2.32, "As127–Ga2": 2.44, "Ga2–Cl126": 4.22}, "stiff_vibrations_per_cm": [2181, 2205, 2389, 2396], "bonded_neighbours_Å": {"Ga2": "As127 2.44, P3 2.51, Ga11 2.51, Ga10 2.51", "Cl126": "H128 1.32", "As127": "H130 1.51, H129 1.51, Ga2 2.44", "H128": "Cl126 1.32"}, "bader_charges_e": {"Ga2": 0.43, "Cl126": -0.41, "As127": 0.21, "H128": 0.32}, "gap_eV": {"r²SCAN+rVV10": 1.47, "HSE06-D3(BJ)": 1.93}, "dipole_e_Å": -0.47}, {"state": "the surface after the step", "is": "a minimum", "lengths_Å": {"As127–Ga2": 2.44}, "stiff_vibrations_per_cm": [2153, 2169, 2391], "bonded_neighbours_Å": {"Ga2": "As127 2.44, P3 2.51, Ga11 2.52, Ga10 2.53", "As127": "H130 1.52, H129 1.52, Ga2 2.44"}, "bader_charges_e": {"Ga2": 0.44, "As127": 0.24}, "gap_eV": {"r²SCAN+rVV10": 1.46, "HSE06-D3(BJ)": 1.92}, "band_edges_from_the_vacuum_eV": {"r²SCAN+rVV10": {"highest_filled": -5.01, "lowest_empty": -3.56}, "HSE06-D3(BJ)": {"highest_filled": -5.2, "lowest_empty": -3.28}}, "dipole_e_Å": -0.46}, {"state": "the leaving gas", "is": "a molecule of HCl", "lengths_Å": {"H128–Cl126": 1.28}, "stiff_vibrations_per_cm": [2975], "bonded_neighbours_Å": {"Cl126": "H128 1.28", "H128": "Cl126 1.28"}, "bader_charges_e": {"Cl126": -0.3, "H128": 0.3}, "homo_lumo_gap_eV": {"r²SCAN+rVV10": 7.8, "HSE06-D3(BJ)": 8.31}}]}, "structures": {"about": "Positions in Å of the reacting groups and the atoms that hold them, with the vacuum along +z. The slab is periodic in its plane, so two bonded atoms may be printed a cell apart. The minima and saddles are r²SCAN+rVV10's.", "the path's start": "Ga2 7.82 6.45 15.14; P3 7.76 8.96 14.86; Ga10 5.75 5.81 13.85; Ga11 9.86 5.84 13.80; Ga12 12.42 5.77 13.56; Cl126 7.85 6.23 17.33; As127 13.89 5.77 15.74; H128 13.79 6.99 16.62; H129 15.39 5.64 15.78; H130 13.58 4.75 16.80", "saddle 1": "Ga2 7.96 6.49 14.85; P3 7.79 8.97 14.83; Ga10 5.69 5.79 13.88; Ga11 9.97 5.82 13.58; Ga12 12.48 5.77 13.72; Cl126 9.07 6.44 17.27; As127 12.33 5.81 16.20; H128 10.44 6.28 16.88; H129 13.59 5.80 17.07; H130 12.12 4.32 16.28", "saddle 2": "Ga2 7.84 6.49 15.09; P3 7.78 8.96 14.85; Ga10 5.73 5.81 13.87; Ga11 9.75 5.83 13.62; Ga12 12.27 5.79 13.58; Cl126 12.66 6.11 16.28; As127 9.21 6.09 17.09; H128 11.30 6.15 16.66; H129 8.54 6.41 18.41; H130 8.95 4.60 17.17", "the path's end": "Ga2 7.75 6.47 15.19; P3 7.76 8.95 14.86; Ga10 5.74 5.82 13.83; Ga11 9.75 5.84 13.80; Ga12 12.31 5.77 13.49; Cl126 11.25 7.98 16.99; As127 8.14 6.28 17.59; H128 10.18 7.36 17.44; H129 6.76 6.65 18.10; H130 7.89 4.79 17.68"}, "notes_on_the_results": {"doubts": ["In intermediate 1, from which the barrier counts, the gas is bonded to Ga12 and not to the reacting site. It binds there by 0.94 eV in r²SCAN+rVV10, so much of that value may be its release, and not the reaction's own barrier."]}, "run_times": ["relaxations with the learned potential PET-MAD and D3(BJ) (126 atoms): 53 s on 8 vCPUs (AMD EPYC).", "search for the step's paths with the learned potential PET-MAD and D3(BJ) (130 atoms): 1,699 s on 16 vCPUs (Intel Xeon).", "r²SCAN+rVV10 relaxation in VASP, with the learned potential PET-MAD choosing the steps, 5 runs (126 to 130 atoms): 1,405 to 2,540 s each on 32 vCPUs (AMD EPYC, Intel Xeon).", "r²SCAN+rVV10 single point in VASP, after a rough start in RPBE, 11 runs (126 to 130 atoms): 580 to 1,307 s each on 32 vCPUs (AMD EPYC, Intel Xeon).", "r²SCAN+rVV10 relaxation of a molecule in VASP, with the learned potential PET-MAD choosing the steps, 2 runs (2 to 4 atoms): 50 to 108 s each on 8 vCPUs (AMD EPYC, Intel Xeon).", "r²SCAN+rVV10 single point of a molecule in VASP, after a rough start in RPBE, 2 runs (2 to 4 atoms): 103 to 115 s each on 8 vCPUs (AMD EPYC, Intel Xeon).", "r²SCAN+rVV10 search for saddles and their ends in VASP, with the learned potential PET-MAD choosing the steps (130 atoms): 62,646 s on 32 vCPUs (AMD EPYC).", "rev-vdW-DF2 single point of a molecule in VASP, after a rough start in RPBE, 2 runs (2 to 4 atoms): 38 s each on 8 vCPUs (Intel Xeon).", "RPBE single point of a molecule in VASP, after a rough start in RPBE, 2 runs (2 to 4 atoms): 15 to 23 s each on 8 vCPUs (Intel Xeon).", "HSE06-D3(BJ) single point of a molecule in VASP, after a rough start in RPBE, 2 runs (2 to 4 atoms): 21 to 23 s each on 8 vCPUs (Intel Xeon).", "rev-vdW-DF2 single point in VASP, after a rough start in RPBE, 7 runs (126 to 130 atoms): 560 to 1,574 s each on 16 vCPUs (AMD EPYC, Intel Xeon).", "RPBE single point in VASP, after a rough start in RPBE, 7 runs (126 to 130 atoms): 508 to 779 s each on 16 vCPUs (AMD EPYC, Intel Xeon).", "HSE06-D3(BJ) single point in VASP, after a rough start in RPBE, 7 runs (126 to 130 atoms): 2,671 to 6,871 s each on 32 vCPUs (AMD EPYC, Intel Xeon).", "r²SCAN+rVV10 force constants by finite differences in VASP, 7 runs (126 to 130 atoms): 10,109 to 25,806 s each on 32 vCPUs (AMD EPYC, Intel Xeon).", "r²SCAN+rVV10 force constants by finite differences in VASP, 2 runs (2 to 4 atoms): 280 to 520 s each on 8 vCPUs (Intel Xeon)."]}